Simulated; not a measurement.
{"formula": "Ba5(BO3)3Br", "space_group": "C222_1", "property": "orbital make-up of the electronic states", "method": {"name": "r²SCAN, with Löwdin's projections of the states", "program": "our DFT code", "known_error": "In our tests on 61 crystals, our DFT code and VASP agreed within 0.05 eV on a centre and 1 point on a share nine times in ten, but another choice of orbitals often changes a share by 10 to 60% of itself, and typically moves a centre by 0.1 eV, or by 0.3 for an early metal's d and 0.7 for a metal's p."}, "notes": ["Our DFT code projects the states on free atoms' orbitals, made orthogonal by Löwdin's method, and our own script averages over energy, so counts and shares are approximate.", "A shell's centre is the mean energy of the middle 80% of its filled states, over all its element's atoms, and its marks are the means around their 10% and 90% points. Its count includes its share of the bonds, so a formally empty shell has one too.", "What a shell has below the lowest energy that is counted, as in the 2s bands of N, O and F, is left out, so its count can be short.", "Energies are from the valence-band top, and states are counted down to −12 eV, or −17 for Ba 5p. A shell may have gaps between its marks, so its centre is a mean and needn't be a level. Weight in a distant band can pull a mark far out, and the centre too.", "The shares of the highest filled and the lowest empty state are means over any states that are degenerate with them. Those within 0.3 eV can differ, since a flatter band nearby can outweigh that state.", "The empty d shell of Ba is projected on for the shares, and not for the counts.", "The d shell of Ba is wide enough to take in part of the neighbours' states, so its weight in the filled states can be too high.", "These states are calculated without spin–orbit coupling, which would split Ba 5p and Br 4p.", "The remaining notes are on the crystal's structure and ground state.", "The gap in r²SCAN is typically 20 to 30% too narrow, by our tests."], "caution": "Some of these results are doubtful; see the notes after them.", "structure": {"cell": {"a": 10.537, "b": 14.842, "c": 8.071}, "sites": [["Ba", "4a", 0.2417, 0, 0], ["Ba", "4b", 0, 0.3599, 0.25], ["Ba", "4b", 0, 0.6385, 0.25], ["Ba", "8c", 0.1394, 0.1314, 0.4334], ["B", "4a", 0.6236, 0, 0], ["B", "8c", 0.192, 0.2091, 0.0299], ["O", "4a", 0.4913, 0, 0], ["O", "8c", 0.1201, 0.1489, 0.1198], ["O", "8c", 0.1402, 0.2914, 0.9861], ["O", "8c", 0.1829, 0.3124, 0.4878], ["O", "8c", 0.186, 0.4995, 0.8494], ["Br", "4b", 0, 0.9433, 0.25]], "relaxed_in": "r²SCAN", "starting_structure": "a calculated one from the Materials Project"}, "values": {"filled_shells": {"Ba 5p": {"electrons_per_atom": 5.9, "centre_eV": -10.88, "lower_mark_eV": -11.2, "upper_mark_eV": -9.8}, "B 2p": {"electrons_per_atom": 1.1, "centre_eV": -3.78, "lower_mark_eV": -5.4, "upper_mark_eV": -3.3}, "O 2p": {"electrons_per_atom": 5.2, "centre_eV": -2.24, "lower_mark_eV": -4.8, "upper_mark_eV": -0.5}, "Br 4p": {"electrons_per_atom": 5.8, "centre_eV": -2.23, "lower_mark_eV": -2.9, "upper_mark_eV": -1.5}}, "shares_within_0.3_eV_of_the_valence_band_top_percent": {"O 2p": 93, "Ba 5d": 4, "Br 4p": 1, "the rest": 3}, "shares_within_0.3_eV_of_the_conduction_band_bottom_percent": {"Ba 5d": 36, "O 2p": 3, "Br 4p": 1, "the rest": 59}, "shares_of_the_highest_filled_state_percent": {"O 2p": 95, "Ba 5d": 2, "the rest": 3}, "shares_of_the_lowest_empty_state_percent": {"Ba 5d": 28, "O 2p": 1, "Br 4p": 1, "the rest": 70}}, "ground_state": {"method": "r²SCAN", "program": "our DFT code", "energy_above_hull_meV_per_atom": 0, "magnetic_order": "none"}, "notes_on_the_results": {"notes": ["The highest energy at which Ba 5p holds most of the states is −10.48 eV, and the next band begins 4.95 eV above that.", "The rest of the states lies in shells that aren't named, such as most elements' outer s, or in no orbital, as between the atoms. At the conduction-band bottom it is so large that the named shells are a poor description. Most metals' empty p shells aren't projected on, so their neighbours' counts and shares take in part of that weight."]}, "run_times": {"this_property": ["Our DFT code, r²SCAN single point with density of states, 2 runs (36 atoms, 3×3×3 k-mesh, 7×7×7 k-mesh for the density of states): 2.6 to 2.7 min each on 16 vCPUs (AMD EPYC).", "Of these, the runs added for the analysis of the shells (methods run: r²SCAN) used 42 vCPU-minutes.", "Of these, the runs added for the analysis of the band edges (methods run: r²SCAN) used 43 vCPU-minutes.", "A calculation may also rest on runs that weren't added for it."]}}